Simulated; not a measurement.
{"formula": "NbO(PO4)", "space_group": "Pna2_1", "property": "second-order optical susceptibility", "method": {"name": "r²SCAN perturbation theory to third order, for the electrons at low frequency with the ions held", "program": "The DFT code, with our own scripts for the figures over directions", "known_error": "In our tests on 17 crystals with gaps over 1.5 eV in r²SCAN, a main entry was typically 15% from the one measured with infrared light and at worst 3 times it, in NaNO₂, and small entries were far rougher."}, "notes": ["The response has local fields but no excitons, and keeps r²SCAN's own gap, which is about 2.9 eV on its k-mesh, though a mesh can miss the band edges.", "d is half of χ⁽²⁾, in Voigt's notation with x, y and z along a, b and c. Symmetry, and Kleinman's at low frequency, gives the entries that aren't listed, and all change sign in the inverted crystal.", "A powder's d is Kurtz and Perry's root mean square over orientations, which ignores phase matching. The largest d is a size, without its sign.", "Miller's ratio is the powder's d over the cube of the mean linear susceptibility.", "The remaining notes are on the crystal's structure and ground state.", "The gap in r²SCAN is typically 20 to 30% too narrow, by our tests."], "structure": {"cell": {"a": 11.329, "b": 6.703, "c": 5.35}, "sites": [["Nb", "4a", 0.0624, 0.1676, 0], ["P", "4a", 0.154, 0.4716, 0.4895], ["O", "4a", 0.005, 0.017, 0.2723], ["O", "4a", 0.082, 0.6652, 0.5008], ["O", "4a", 0.1221, 0.3363, 0.7078], ["O", "4a", 0.1329, 0.3696, 0.2394], ["O", "4a", 0.2147, 0.0272, 0.0063]], "relaxed_in": "r²SCAN", "starting_structure": "a calculated one from the Materials Project"}, "values": {"powder_d_pm_per_V": 0.48, "largest_d_with_pump_and_harmonic_polarised_alike_pm_per_V": 0.65, "light_polarised_for_that_d": "at θ = 55° from z and φ = 90° from x", "d_pm_per_V": {"d32": -0.57, "d31": -0.4, "d33": 0.02}, "refractive_indices_for_light_polarised": {"along a": 1.914, "along b": 1.948, "along c": 2.023}, "miller_ratio_pm_per_V": 0.021}, "ground_state": {"method": "r²SCAN", "program": "dft", "energy_above_hull_meV_per_atom": 0, "magnetic_order": "none"}, "run_times": {"this_property": ["r²SCAN DFPT Raman tensors and χ⁽²⁾ with their ground state (28 atoms, 40 k-points, 105-point k-mesh for the density and further k-points of its own for the field's response): 4.8 min on 16 vCPUs (Intel Xeon)."]}}